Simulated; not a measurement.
{"formula": "Sn3Se4", "space_group": "C2/m", "property": "Bader charges", "method": {"name": "r²SCAN+rVV10, with Bader's analysis of the density", "program": "our DFT code", "known_error": "In our tests on over 100 crystals, our DFT code's and VASP's mean charges of an element differed by 0.01 e in the median, and by about 0.3 e at most, in perchlorates, where our DFT code's match a calculation with all the electrons."}, "notes": ["A Bader charge is not an oxidation state: in a salt it's usually smaller, and in an alloy it also counts how the atoms share the space.", "Our own script averages the atoms' charges, and gives any maximum of the density on a bond between two like atoms of a non-metal or metalloid to those atoms.", "Electrons between the atoms, as in an electride, count as an atom's unless the density has a maximum there.", "The values leave out spin–orbit coupling."], "caution": "The crystal's structure or ground state is in some doubt; see the notes after the results.", "values": {"mean_charges_e": {"Sn": 1.04, "Se": -0.78}, "mean_basin_volumes_Å3": {"Sn": 21.0, "Se": 32.3}}, "structure": {"cell": {"a": 15.447, "b": 3.996, "c": 6.934, "beta": 115.95}, "sites": [["Sn", "2a", 0, 0, 0], ["Sn", "4i", 0.2639, 0, 0.2762], ["Se", "4i", 0.125, 0, 0.4535], ["Se", "4i", 0.3735, 0, 0.0292]], "relaxed_in": "r²SCAN+rVV10", "starting_structure": "a calculated one from the Alexandria database"}, "ground_state": {"method": "r²SCAN+rVV10", "program": "our DFT code", "energy_above_hull_meV_per_atom": 67, "magnetic_order": "none"}, "notes_on_the_results": {"notes": ["The remaining notes are on the crystal's structure and ground state.", "Another structure of this formula, one from Alexandria in space group R-3m, lies 27 meV per atom below the crystal."]}, "run_times": {"this_property": ["Our DFT code, r²SCAN+rVV10 single point with Bader charges (7 atoms, 480 k-points): 12 s on 16 vCPUs (AMD EPYC)."]}}